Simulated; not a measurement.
{"formula": "Ba4Fe2WMoO12", "space_group": "C2", "property": "band gap", "method": {"name": "HSE06, without phonons or spin–orbit coupling, but for the values that name the coupling", "program": "dft", "known_error": "In our tests on 44 magnetic insulators of 3d metals, HSE06 missed the measured gap, mostly an edge of absorption, by 0.7 eV on average, and was usually too wide."}, "notes": ["That is with the moments along c, and is only an estimate, since a magnet's band edges may be other states in the two methods.", "The remaining notes are on the crystal's structure and ground state.", "r²SCAN+U can choose the wrong magnetic order, or give one to a crystal that really has none.", "With a U, an order of the d orbitals can distort a crystal far more than it really does."], "structure": {"cell": {"a": 10.036, "b": 5.736, "c": 10.038, "beta": 110.34}, "sites": [["Ba", "4c", 0.1253, 0, 0.3761], ["Ba", "4c", 0.1248, 0.4944, 0.874], ["Fe", "4c", 0.2499, 0.4974, 0.2505], ["W", "2a", 0, 0.9923, 0], ["Mo", "2b", 0, 0.5016, 0.5], ["O", "4c", 0.1164, 0.5069, 0.3829], ["O", "4c", 0.1167, 0.988, 0.8831], ["O", "4c", 0.1185, 0.2245, 0.1185], ["O", "4c", 0.1187, 0.2706, 0.6182], ["O", "4c", 0.1201, 0.747, 0.6195], ["O", "4c", 0.1199, 0.7485, 0.1195]], "relaxed_in": "r²SCAN+U (U = 2.5 eV on Fe, 3 eV on W and 2.7 eV on Mo)", "starting_structure": "a calculated one from the Alexandria database"}, "values": {"band_gap_eV": 1.59, "gap_type": null, "least_direct_gap_eV": null, "band_gap_with_spin_orbit_eV": 1.59, "sizes_of_the_largest_moments_within_atomic_spheres_μB": {"Fe": 3.49}}, "ground_state": {"method": "r²SCAN+U", "program": "dft", "energy_above_hull_meV_per_atom": 0, "band_gap_eV": 1.24, "band_gap_with_spin_orbit_eV": 1.24, "magnetic_order": "antiferromagnetic"}, "notes_on_the_results": {"notes": ["Whether the gap is direct is left open, since the calculated cell, of 40 atoms, is nearly 4 copies of a smaller one, whose bands it folds together.", "Spin–orbit coupling doesn't change the gap in r²SCAN+U on this structure, and so is taken not to change HSE06's.", "The remaining notes are on the crystal's structure and ground state.", "The crystal's relaxation began in space group R-3m with 20 atoms in the primitive cell, and didn't keep that symmetry."]}, "run_times": {"this_property": ["HSE06 single point with band energies, 2 runs (40 atoms, 12 k-points, bands at 7 k-points, spin-polarised): 1.7 to 2.5 min each on 32 vCPUs (AMD EPYC).", "PBEsol+U single point, 2 runs (40 atoms, 9 k-points, spin-polarised): 34 to 38 s each on 4 vCPUs (AMD EPYC).", "PBEsol+U search for the lowest filling of the orbitals (40 atoms, 9 k-points, spin-polarised, light settings): 4.9 min on 4 vCPUs (AMD EPYC).", "Together these used 2.6 vCPU-hours."]}}